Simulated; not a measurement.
{"formula": "TmCuS2", "space_group": "Pnma", "property": "second-order optical susceptibility", "method": {"name": "the symmetry of the structure as r²SCAN relaxed it, within 0.03 Å", "program": "our DFT code", "known_error": "It is exact for that structure, but the relaxation can lose a weak distortion, and can't find one that the starting structure's symmetry forbids."}, "notes": ["The remaining notes are on the crystal's structure and ground state.", "Tm is calculated as trivalent, with its 4f electrons held in the core, so their moment and levels are left out. Its PAW file is pslibrary's, regenerated with an added f projector that was set by agreement with VASP.", "Tm's empty 4f level may really lie below the conduction band, and narrow the gap.", "r²SCAN puts Cu's and Ag's filled d levels too high, so such a compound's gap is typically 0.6 to 1.1 eV too narrow, and can close."], "structure": {"cell": {"a": 13.21, "b": 3.896, "c": 6.201}, "sites": [["Tm", "4c", 0.1342, 0.25, 0.0001], ["Cu", "4c", 0.455, 0.25, 0.8798], ["S", "4c", 0.2948, 0.25, 0.7391], ["S", "4c", 0.4602, 0.25, 0.2575]], "relaxed_in": "r²SCAN", "starting_structure": "a calculated one from the Materials Project"}, "values": {"powder_d_pm_per_V": 0.0, "largest_d_with_pump_and_harmonic_polarised_alike_pm_per_V": 0.0}, "ground_state": {"method": "r²SCAN", "program": "our DFT code", "energy_above_hull_meV_per_atom": 0, "magnetic_order_without_4f_moments": "none"}, "notes_on_the_results": {"notes": ["It is zero, since the crystal has an inversion centre.", "The remaining notes are on the crystal's structure and ground state.", "The crystal's relaxation began in space group P2_12_12_1 with 16 atoms in the primitive cell, and ended within 0.03 Å of the higher symmetry of space group Pnma."]}}